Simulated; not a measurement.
{"formula": "MnRuIrAl", "space_group": "F-43m", "property": "optical response and colour of a metal", "method": {"name": "r²SCAN", "program": "dft", "known_error": "In our tests on 21 metals, its reflectance near 633 nm missed the measured one by 4 percentage points in the median, but by 19 to 28 in copper, TiN and AuAl₂, and in an earlier test by 38 in VN."}, "notes": ["The spectrum is that of independent particles, without local fields or spin–orbit coupling. The free electrons' damping isn't calculated, but taken as 0.1 eV. The transitions between bands are smeared by 0.1 eV, and their lifetimes, which would smooth peaks and dips, are left out.", "A reflectance is a flat surface's at normal incidence, and the colour is that of its mirror reflection in daylight. They and ε are means over polarisations. The film is free-standing and has that mean ε, and the sunlight is AM1.5G. The sphere is far smaller than the wavelength, and a value for a range is a mean over photon energy. The dip is the lowest clear local minimum from 390 to 750 nm, and its place is only rough.", "These are the figures of the magnetic order that is given, and can change much with that order. The plasma energy and colour can be far off if the moments are false. Its magnetic order, with its orbitals, has less symmetry than the structure, and so adds to any difference between polarisations. Domains, or warmth, would average that part out.", "The lowest plasmon is taken as the first energy at which ε₁ rises through zero with an ε₂ under 2, or under 5 if that zero is sharp. The strongest peak of energy loss can lie far higher. Over 8 eV ε₁ often grazes zero, so the plasmon can be many eV wide, and another zero could have counted. Its energy hasn't been tested against measurement.", "The remaining notes are on the crystal's structure and ground state.", "r²SCAN can give a metal moments that are too large, or that the real one lacks, and can choose the wrong order."], "values": {"unscreened_plasma_energy_of_free_electrons_eV": 3.85, "polarisation_of_plasmon_and_onset": "in the direction in which the crystal conducts best", "lowest_plasmon_eV": 19.95, "interband_onset_eV": null, "reflectance_percent": {"450 nm": 52, "550 nm": 53, "633 nm": 54, "650 nm": 54}, "permittivity_at_633_nm": {"ε1": 8.6, "ε2": 26}, "dip_in_reflectance": {"wavelength_nm": 410, "reflectance_percent": 50}, "interband_ε2": {"0.5 eV": 28, "0.75 eV": 12, "1 eV": 22, "1.25 eV": 26, "1.5 eV": 26, "2 eV": 25, "3 eV": 19, "5 eV": 9.1}, "colour_CIELAB": {"L*": 78, "a*": 1, "b*": 1, "C*": 2}, "sunlight_absorbed_by_an_opaque_piece_percent": 46, "daylight_through_a_10_nm_film_percent": 18, "width_of_hyperbolic_range_eV": null, "absorption_of_a_small_sphere_in_water_um2_per_um3": {"400 to 700 nm": 10, "700 to 1350 nm": 4.1}, "mean_interband_ε2_from_800_to_2500_nm": 22}, "structure": {"cell": {"a": 5.988}, "sites": [["Mn", "4a", 0, 0, 0], ["Ru", "4c", 0.25, 0.25, 0.25], ["Ir", "4d", 0.75, 0.75, 0.75], ["Al", "4b", 0.5, 0.5, 0.5]], "relaxed_in": "r²SCAN", "starting_structure": "a calculated one from the Alexandria database"}, "ground_state": {"method": "r²SCAN", "program": "dft", "energy_above_hull_meV_per_atom": 0, "magnetic_order": "antiferromagnetic"}, "notes_on_the_results": {"notes": ["The free electrons' plasma energy is 3.85 eV (4.3 at 39° from a, 4.3 at 37° from b and 2.7 at 55° from c). The plasmon is given for light polarised in the direction in which the crystal conducts best. That polarisation's ε₁ first rises through zero at 0.85 eV, but with an ε₂ of 20 that is too damped to count as a plasmon. The lowest zero that is sharp, or has little loss, is the plasmon at 19.95 eV.", "Up to 8 eV, the mean ε₂ of the transitions between bands has local peaks of 27 at 1.6 eV and 7.5 at 6.4 eV. For light polarised in the direction in which the crystal conducts best, the ε₂ of the transitions between bands is already over 1 at 0.3 eV, the lowest energy that is looked at, so no onset is given. A clear window, in which it stays under 1 just above the plasmon, is looked for only where the plasmon lies under 5 eV.", "The absorption of a small sphere of it in water has no strong, clear peak between 0.5 and 5 eV, but rises to 58 μm² per μm³ by 5 eV. The sphere's plasmon needs ε₁ near −3.5 and a small ε₂.", "From 0.65 eV to 0.71 eV the crystal is hyperbolic: ε₁ is negative for one polarisation and positive for another, and in both larger in size than ε₂. The loss matters least at 0.68 eV, where ε is −26 + 21i at 35° from b and 17 + 14i at 55° from c. Its lower end is set by the positive ε₁, and just beyond it ε is 15 + 15i at 55° from c. Its upper end is set by the negative ε₁, and just beyond it ε is −18 + 19i at 45° from a.", "The order of its spins splits polarisations that the structure makes alike, so its contrast between polarisations and any hyperbolic range may owe something to that order, and aren't given as values."]}, "run_times": {"this_property": ["r²SCAN single point with independent-particle optics (8 atoms, 864 k-points, 118 bands, k·p interpolation between the k-points, spin-polarised): 3.9 min on 4 vCPUs (AMD EPYC)."]}}